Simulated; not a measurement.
{"formula": "PdTe2", "space_group": "Cmce", "property": "one free layer's structure and bands, and the energy to peel it off the crystal", "method": {"name": "r²SCAN+rVV10, with HSE06 for the gap that is marked so", "program": "dft", "known_error": "In our tests its exfoliation energies lay within the wide scatter of measurements for three crystals and 35% under the one measurement for a fourth, the gaps of 11 monolayers were on average a fifth narrower than tunnelling spectra give on a substrate (which itself narrows them), and the ionisation energies of three dichalcogenides were within 0.15 eV of the usual values on a substrate, so that with the narrow gaps their affinities came out 0.4 to 0.6 eV too large, while wide-gap BN's ionisation energy was 1.5 eV too small. Those tests were all without HSE06."}, "notes": ["Energies are for each Å² that the layer has in the crystal.", "The layer's other figures leave out spin–orbit coupling.", "The shortest contact between the crystal's layers is Te–Te.", "The layer was relaxed with about 14 Å of vacuum between its images, keeping its symmetry, and wasn't tested for distortions or unstable vibrations. Its cell is converged to about 0.3% by its stress, with any steps made between relaxations in fixed cells.", "The space group and the ground state are the bulk crystal's, as are the sizes of the errors in the later notes, though their warnings about the method hold for the layer too."], "caution": "Some of these results are doubtful; see the notes after them.", "structure": {"free_layer": {"layer_group_in_its_standard_setting": "p-3m1", "cell": {"a": 3.957, "b": 3.957, "gamma": 120.0}, "columns": ["element", "x", "y", "height_Å"], "atoms": [["Pd", 0.0, 0.0, 0.0], ["Te", 0.6667, 0.3333, -1.402], ["Te", 0.3333, 0.6667, 1.402]], "relaxed_in": "r²SCAN+rVV10"}, "bulk_crystal": {"cell": {"a": 4.021, "b": 6.96, "c": 11.028}, "sites": [["Pd", "4a", 0, 0, 0], ["Te", "8f", 0, 0.1714, 0.3744]], "relaxed_in": "r²SCAN+rVV10", "starting_structure": "a calculated one from the Alexandria database"}}, "values": {"exfoliation_energy_meV_per_Å2": 31.9, "exfoliation_energy_meV_per_atom": 149, "exfoliation_energy_from_a_better_stacking_meV_per_Å2": 32.7, "layer_band_gap_eV": 0.23, "layer_gap_is_direct": false, "layer_least_direct_gap_eV": 0.81, "layer_valence_top_at": "Γ", "layer_conduction_bottom_at": "a point 0.7 of the way from Γ to K", "layer_band_gap_hse06_eV": 0.43, "layer_band_gap_with_spin_orbit_eV": 0.0, "layer_ionisation_energy_eV": 4.72, "layer_electron_affinity_eV": 4.49, "layer_magnetic_order": "none", "layer_thickness_between_outermost_nuclei_Å": 2.8, "layer_strain_when_freed_percent": {"least": -1.6, "greatest": -1.5}, "layer_spacing_in_the_crystal_Å": 5.51, "shortest_contact_between_layers_Å": 3.4}, "ground_state": {"method": "r²SCAN+rVV10", "program": "dft", "energy_above_hull_meV_per_atom": 37, "magnetic_order": "none"}, "notes_on_the_results": {"notes": ["By an estimate from runs of rigid layers, the crystal would gain 0.8 meV/Å² by sliding its layers to another stacking.", "Where the edges lie is less sure than the gap, since other valleys may come close.", "In HSE06, by the DFT code, at the same positions and without spin–orbit coupling, the layer's gap is 0.43 eV, indirect by 0.58 eV. The crystal's gap in HSE06 is zero.", "In the DFT code's r²SCAN+rVV10, the layer's gap is none, or under 0.05 eV, with spin–orbit coupling and 0.23 eV without. The coupling may have inverted the bands, which wasn't tested.", "The remaining notes are on the crystal's structure and ground state.", "The crystal lies 37 meV per atom above another structure of this formula, a measured one (COD 2004955) in space group P-3m1."]}, "run_times": {"this_property": ["r²SCAN+rVV10 single point, 10 runs (6 atoms, 1,176 k-points): 11 to 46 s each on 16 vCPUs (AMD EPYC), summing to 4.8 min.", "r²SCAN+rVV10 single point, 5 runs (3 atoms, cell with vacuum): from 6 s (64 k-points) to 26 s (196 k-points, spin-polarised) on 4 vCPUs (AMD EPYC), summing to 77 s.", "r²SCAN+rVV10 relaxation in a fixed cell, 4 runs (3 atoms, 196 k-points, cell with vacuum, 4 steps): 9 s each on 16 vCPUs (AMD EPYC), summing to 36 s.", "r²SCAN+rVV10 single point with band energies, 6 runs (3 atoms, 64 k-points, cell with vacuum): from 6 s (bands at 11 k-points) to 11 s (bands at 96 k-points) on 4 vCPUs (AMD EPYC), summing to 52 s.", "HSE06 single point with band energies, 2 runs: 18 s (3 atoms, 98 k-points, bands at 3 k-points, cell with vacuum) and 18 s (6 atoms, 96 k-points, bands at 9 k-points) on 16 vCPUs (AMD EPYC).", "HSE06 single point, 2 runs: 11 s (3 atoms, 98 k-points, cell with vacuum) and 15 s (6 atoms, 96 k-points) on 16 vCPUs (AMD EPYC).", "r²SCAN+rVV10+SOC single point with band energies (3 atoms, 98 k-points, bands at 13 k-points, cell with vacuum): 13 s on 4 vCPUs (AMD EPYC).", "Together these used 1.9 vCPU-hours."]}}